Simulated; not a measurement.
{"formula": "La2Ag2O5", "space_group": "C2/m", "property": "vacancy", "of": {"defect": "Ag vacancy", "charge": 0}, "method": {"name": "r²SCAN supercell, relaxed in a fixed cell", "program": "dft", "known_error": "In 25 pure metals the vacancy's energy was 0.3 eV from the measured one on average and up to 1.1 eV off; no alloy or metallic compound was checked, and of magnetic compounds only two oxides, whose O vacancies were 0.3 and 0.9 eV too high."}, "notes": ["It is in a supercell of 54 atoms that repeats every 9.3 Å.", "In the compound the chemical potential of Ag is at most its element's, and wherever it is lower, the vacancy costs less by as much."], "caution": "The crystal's structure or ground state is in some doubt; see the notes after the results.", "values": {"formation_energy_with_its_atom_put_in_its_element_eV": 0.67, "the_same_with_no_atom_moved_eV": 1.8, "element_as": "fcc Ag (space group Fm-3m)", "change_of_net_moment_muB": 0.0}, "structure": {"cell": {"a": 13.17, "b": 4.243, "c": 5.233, "beta": 110.7}, "sites": [["Ag", "4i", 0.1056, 0, 0.4029], ["La", "4i", 0.3811, 0, 0.0996], ["O", "2a", 0, 0, 0], ["O", "4i", 0.1931, 0, 0.8234], ["O", "4i", 0.4089, 0, 0.6221]], "relaxed_in": "r²SCAN", "starting_structure": "a calculated one from the Alexandria database"}, "ground_state": {"method": "r²SCAN", "program": "dft", "energy_above_hull_meV_per_atom": 63, "magnetic_order": "none"}, "notes_on_the_results": {"notes": ["Relaxing moves the nearest atoms: 4 O by 0.07 to 0.18 Å outwards.", "A learned potential (PET-OMat) gave DFT its first guess, and found no other low minimum by pushing the atoms around this vacancy.", "The remaining notes are on the crystal's structure and ground state.", "By the formula's charges, there are holes on its Ag or its anions, which r²SCAN may spread too far. So the real crystal may have moments or a gap, as most other salts with such holes do in our calculations."]}, "run_times": {"this_property": ["The learned potential PET-OMat, relaxations of a supercell with a vacancy (53 atoms, 1 defect position): 57 s on 16 vCPUs (AMD EPYC).", "r²SCAN relaxation in a fixed cell, 2 runs (18 k-points, 6 steps): 34 s (53 atoms) and 34 s (54 atoms) on 16 vCPUs (AMD EPYC).", "r²SCAN single point, 5 runs: from 12 s (9 atoms, 1,050 k-points) to 2.1 min (53 atoms, 175 k-points) on 16 vCPUs (AMD EPYC), summing to 4.3 min.", "r²SCAN single point (9 atoms, 108 k-points): 12 s on 4 vCPUs (AMD EPYC).", "Together these used 1.7 vCPU-hours.", "Its runs, timed or not, include those on the perfect crystal, but not any shared ones behind its element's energy."]}}